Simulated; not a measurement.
{"material": "P-62m Yb₃Si₅(10-10) on P6₃/mmc MnSb(10-11)", "family": "joints between two conductors", "design": {"substrate": "MnSb", "film": "Yb3Si5", "fit": 1}, "method": "Our DFT code. r²SCAN+rVV10 with PAW at 480 eV and a dipole correction, on two stoichiometric slabs that meet at one interface, in vacuum. Each slab is about 12 Å thick. The learned potential PET-MAD, with D3, thins the strained film, relaxes each slab's far face, and searches the placings of a few stored endings. It moves a magnetic metal, and some other magnets, only as a whole, and those thin as a usual metal does. For up to three pairs of endings, DFT then relaxes up to 6 Å on each side of the interface, with the rest of the film rigid, and the same atoms of each slab alone. The values are those of the pair with the highest work of separation less the cost of its two cuts, which is the potential's less what the bare slabs gain in DFT. The crystals were relaxed once beforehand in VASP's r²SCAN+rVV10, and PET-MAD ranked their faces.", "check_against_measurements": {"summary": "The works were compared with published values for 30 pairs. The 6 pairs of solid elements, whose values rest on estimated surface energies, were 0.27 J/m² off (root mean square), but the 24 of a metal on a carbide, nitride or boride, mostly measured as liquid drops and then raised by 28% (the median by which the solid metals' calculated surface energies exceed their liquids' measured surface tensions), were 1.3 J/m² too high on average, and their differences hardly beat predicting none (1.15 against 1.26 J/m²). The work functions of 41 faces, nearly all of elements, were 0.31 eV off, and 0.11 eV too low on average. Works between other compounds, and the distance, are unchecked. About a fifth of the library was added after this comparison: most of its magnets, ordered alloys and semimetals, every crystal of over 24 atoms, and those with Pr, Nd or a noble gas.", "properties": {"work of separation": {"bar": "missed, with an error in a change of 1.18 J/m², against a bar of 0.45 and 1.44 for predicting no change", "least_change_taken_as_resolved": "1.45 J/m²"}, "contact potential": {"bar": "missed, with an error in a change of 0.41 eV, against a bar of 0.30 and 0.82 for predicting no change", "least_change_taken_as_resolved": "0.45 eV"}}}, "no_result": "The electrons did not reach self-consistency.", "run_times": ["structure search with the learned potential PET-MAD and D3 (64 atoms): 117 s on 16 vCPUs (Intel Xeon).", "a step, with no result, 3 runs: 3,616 to 11,174 s each on 16 vCPUs (Intel Xeon).", "r²SCAN+rVV10 relaxation of a slab in our DFT code, 2 runs (32 atoms): 127 to 174 s each on 16 vCPUs (AMD EPYC, Intel Xeon).", "r²SCAN+rVV10 relaxation of a slab in our DFT code, 2 runs (32 atoms): 128 to 218 s each on 16 vCPUs (AMD EPYC, Intel Xeon).", "r²SCAN+rVV10 single point of a slab in our DFT code, 2 runs (32 atoms): 109 to 179 s each on 16 vCPUs (Intel Xeon).", "r²SCAN+rVV10 single point of a slab in our DFT code, 2 runs (32 atoms): 159 to 217 s each on 16 vCPUs (Intel Xeon)."]}